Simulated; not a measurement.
{"formula": "CoMn2O4", "space_group": "P1", "property": "effective masses", "method": {"name": "r²SCAN+U without spin–orbit coupling or phonons, as the bare bands' conductivity masses, averaged over each edge's carriers at 300 K", "program": "The DFT code and BoltzTraP2 26.3.1"}, "notes": ["A carrier's mass is the harmonic mean over directions.", "The distance to the next band is the least at one k-point, among the states within 0.1 eV of the edge.", "The moments are held in their order, which a real crystal may have lost at 300 K. Another order, even of nearly the same energy, can halve or double a heavy mass.", "Values are capped at 50 mₑ. A heavier mass is only rough, and the interpolation's noise can make it far too light.", "These masses can depend strongly on the U, and with the same U two codes differed by a quarter in one of our tests. Real carriers in such a crystal may hop as small polarons, which are left out.", "The remaining notes are on the crystal's structure and ground state.", "In our tests on oxides, the gap in r²SCAN with a U missed measured ones by 0.5 eV on average, and was about as often too wide as too narrow.", "r²SCAN+U can choose the wrong magnetic order, or give one to a crystal that really has none."], "caution": "Some of these results are doubtful; see the notes after them.", "values": {"electron_mass_mₑ": 11, "electron_masses_by_direction_mₑ": {"along [1−1−1]": 4.3, "at 17° from [01−1]": 50, "at 26° from [110]": "over 50"}, "electron_density_of_states_mass_mₑ": 11, "effective_density_of_conduction_states_at_300_K_per_cm3": 8.9e+20, "distance_to_the_next_conduction_band_of_its_spin_eV": 0.79, "hole_mass_mₑ": 9.1, "hole_masses_by_direction_mₑ": {"at 11° from b": 4.9, "at 17° from [101]": 11, "at 23° from [10−1]": 25}, "hole_density_of_states_mass_mₑ": 6.5, "effective_density_of_valence_states_at_300_K_per_cm3": 4.1e+20, "distance_to_the_next_valence_band_of_its_spin_eV": 0.02}, "structure": {"cell": {"a": 6.17, "b": 6.175, "c": 8.097, "alpha": 90.05, "beta": 89.9, "gamma": 82.02}, "sites": [["Co", "1a", 0, 0, 0], ["Co", "1a", 0.0002, 0.4991, 0.2494], ["Co", "1a", 0.5017, 0.4995, 0.5024], ["Co", "1a", 0.752, 0.4966, 0.8781], ["Mn", "1a", 0.2486, -0.0002, 0.3741], ["Mn", "1a", 0.2498, 0.5031, 0.8789], ["Mn", "1a", 0.5014, -0.0014, 0.7525], ["Mn", "1a", 0.5035, 0.748, 0.127], ["Mn", "1a", 0.503, 0.2511, 0.1263], ["Mn", "1a", 0.7518, -0.0006, 0.3748], ["Mn", "1a", 1.0014, 0.7459, 0.6247], ["Mn", "1a", 0.9976, 0.2495, 0.6264], ["O", "1a", 0.0074, 0.2334, 0.3868], ["O", "1a", 0.2284, 0.0053, 0.6116], ["O", "1a", 0.2341, 0.5062, 0.6394], ["O", "1a", 0.2683, 0.4931, 0.1158], ["O", "1a", 0.2686, 0.9913, 0.1367], ["O", "1a", 0.4937, 0.7672, 0.3652], ["O", "1a", 0.5097, 0.7246, 0.8908], ["O", "1a", 0.5091, 0.232, 0.365], ["O", "1a", 0.4984, 0.2744, 0.8912], ["O", "1a", 0.733, 0.005, 0.1366], ["O", "1a", 0.7352, 0.5037, 0.1139], ["O", "1a", 0.7669, 0.4932, 0.6415], ["O", "1a", 0.7734, 0.9936, 0.6113], ["O", "1a", 1.0041, 0.7307, 0.8645], ["O", "1a", 0.9942, 0.7649, 0.386], ["O", "1a", 0.9943, 0.2676, 0.8653]], "relaxed_in": "r²SCAN+U (U = 2.3 eV on Co and 1.7 eV on Mn)", "starting_structure": "a calculated one from the Alexandria database"}, "ground_state": {"method": "r²SCAN+U", "program": "dft", "energy_above_hull_meV_per_atom": 29, "magnetic_order": "antiferromagnetic"}, "notes_on_the_results": {"notes": ["Electrons: 4.26 mₑ along [1−1−1], 49.8 at 17° from [01−1] and 110 at 26° from [110], with a harmonic mean of 11.4. Their density-of-states mass, with all bands and valleys, is 10.8 mₑ. At the edge's own wavevector, the next band of its spin lies 0.81 eV higher. Among the states within 0.1 eV of the edge, that vertical distance falls to about 0.79 eV.", "The gap of these bands, 0.76 eV, is well under HSE06's, 2.04, but HSE06 can overstate the gaps of such compounds, so either may be the nearer.", "The magnetic cell is twice as large as the crystal's primitive cell. That folds the bands, so the next band can be the same one, brought from another wavevector.", "The remaining notes are on the crystal's structure and ground state.", "The crystal lies 29 meV per atom above another structure of this formula, one from the Materials Project in space group I4_1/amd."], "on_the_method": {"known_error": "We have no test on magnets or on bands as narrow as its electrons' and holes', whose masses depend strongly on the functional and the U, and whose real carriers often hop as small polarons."}}, "run_times": {"this_property": ["r²SCAN+U single point with band energies, 8 runs (56 atoms, 72 k-points, spin-polarised): from 3.5 min (bands at 1 k-point) to 15 min (bands at 160 k-points) on 16 vCPUs, summing to 78 min.", "BoltzTraP2, band interpolation and Boltzmann transport (56 atoms, 16 bands, 311 irreducible k-points): 5 s on 4 vCPUs (Intel Xeon).", "Together these used 21 vCPU-hours."]}}